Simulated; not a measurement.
{"formula": "LaMn4Al8", "space_group": "I4/mmm", "property": "altermagnetism and spin splitting", "method": {"name": "r²SCAN", "program": "dft", "known_error": "Its classing of a given order agreed with a second analysis for all 137 antiferromagnets in our tests, so it is as sure as the calculated order and structure."}, "notes": ["The remaining notes are on the crystal's structure and ground state.", "A non-collinear magnetic order, of which none was calculated, may be lower.", "r²SCAN can give a metal moments that are too large, or that the real one lacks, and can choose the wrong order."], "caution": "The crystal's structure or ground state is in some doubt; see the notes after the results.", "structure": {"cell": {"a": 9.046, "c": 5.141}, "sites": [["La", "2a", 0, 0, 0], ["Mn", "8f", 0.25, 0.25, 0.25], ["Al", "8i", 0.3462, 0, 0], ["Al", "8j", 0.2736, 0.5, 0]], "relaxed_in": "r²SCAN", "starting_structure": "a calculated one from the Materials Project"}, "values": {"is_altermagnet": false, "largest_spin_moment_within_a_sphere_μB": 2.96, "best_other_order_less_best_altermagnet_meV_per_magnetic_atom": -45}, "ground_state": {"method": "r²SCAN", "program": "dft", "energy_above_hull_meV_per_atom": 17, "magnetic_order": "antiferromagnetic"}, "notes_on_the_results": {"notes": ["In the calculated order, spins are opposed in all of the Mn–Mn pairs at 2.57 Å. The real crystal's pattern can be another.", "It isn't an altermagnet, since a translation takes one spin's atoms to the other's, which makes the two spins' bands the same at every k-point. Of the orders that were searched, the best altermagnet lies 45 meV per Mn higher. That compares the best order of each sort on the structure and k-points of the search's rougher runs, and so leaves out what each gains by relaxing.", "The remaining notes are on the crystal's structure and ground state.", "Against the structure on which the magnetic orders were first compared, the lowest one's relaxation strains the crystal by up to 1.7%."]}}